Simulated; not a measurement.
{"formula": "B4C", "space_group": "Cm", "property": "the thermal expansion, the Grüneisen parameter, and the volume and bulk modulus when warm", "method": {"name": "quasi-harmonic phonons, starting from the crystal as relaxed in r²SCAN", "program": "The DFT code; the learned potential PET-OMAD; the learned potential PET-MAD; the learned potential PET-OMat", "settings": {"functional": "r2SCAN", "axes": false}, "run_in": "r²SCAN", "by_quantity": ["bulk modulus: r²SCAN, Reuss's bound at 300 K", "Grüneisen parameter: r²SCAN, quasi-harmonic to first order, at 300 K", "heat capacity: r²SCAN, quasi-harmonic to first order, at constant pressure, with the electrons' part, if any, at 300 K", "linear thermal expansion: r²SCAN, quasi-harmonic to first order, at 300 K; a mean over directions", "mean linear thermal expansion: r²SCAN, quasi-harmonic to first order; a mean over directions"], "in_general": "Phonons at a few wavevectors are calculated with the crystal pulled and pushed, after relaxing it in the chosen functional. Grüneisen's relation gives the expansion, at the volume of 0 K. Further anharmonicity and magnetic disorder are left out. For 50 simple crystals at 300 K, PBEsol and r²SCAN were typically 5–10% off measurement, and one time in ten a quarter off (Adachi, 2009; Corruccini and Gniewek, 1961; others). The DFT code gives the forces and stresses. Our own scripts take the compliance and the phonons by finite differences, and sum over the modes. Learned potentials, on structures that they relaxed, usually guide the choice of wavevectors and swelling.", "caveats": ["Learned potentials only chose its wavevectors and screened its stability.", "This first-order formula was chosen here over the full quasi-harmonic one because it matched measured expansions better, and this crystal may have been among those compared.", "Real boron carbide has mostly B₁₁C icosahedra and C–B–C chains, and is rhombohedral because the C takes different places in different icosahedra. In this ordered monoclinic model it always takes the same."]}, "caution": "Some of these results are doubtful; see the notes after them.", "structure": {"cell": {"a": 8.753, "b": 5.594, "c": 5.045, "beta": 118.8}, "sites": [["B", "2a", 0, 0, 0], ["B", "2a", 0.1852, 0, 0.6568], ["B", "2a", 0.3834, 0, 0.6312], ["B", "2a", 0.6939, 0, 0.8083], ["B", "4b", 0.0249, 0.1625, 0.324], ["B", "4b", 0.1327, 0.2568, 0.1185], ["B", "4b", 0.2509, 0.2543, 0.5141], ["B", "4b", 0.3566, 0.161, 0.304], ["C", "2a", 0.1965, 0, 0.9944], ["C", "2a", 0.5729, 0, 0.9232], ["C", "2a", 0.8177, 0, 0.701]], "relaxed_in": "r²SCAN", "starting_structure": "a calculated one from the Materials Project"}, "values": {"mean_linear_thermal_expansion_at_300_K_by_r²SCAN_in_10⁻⁶/K": 2.3, "mean_linear_thermal_expansion_from_300_to_1000_K_by_r²SCAN_in_10⁻⁶/K": 4.8, "mean_Grüneisen_parameter_at_300_K_by_r²SCAN": 0.69, "thermal_pressure_coefficient_at_300_K_by_r²SCAN_in_MPa/K": 1.64, "Reuss_bulk_modulus_at_300_K_by_r²SCAN_in_GPa": "236.9 (and 245.3 at 0 K without vibrations)", "heat_capacity_at_constant_pressure_at_300_K_by_r²SCAN_in_J/(K·mol_of_atoms)": 10.4, "volume_at_300_K_with_vibrations_by_r²SCAN_in_Å³_per_atom": "7.31 (and 7.22 without them)", "mean_linear_thermal_expansion_at_300_K_in_the_full_quasi-harmonic_approximation_by_r²SCAN_in_10⁻⁶/K": 2.3, "share_of_the_positive_part_of_the_expansion_at_300_K_that_modes_with_a_negative_Grüneisen_parameter_cancel_by_r²SCAN_in_%": 1}, "notes_on_the_results": {"notes": ["Thermal expansion, quasi-harmonic to first order, in the DFT code with r²SCAN. The phonons are frozen waves at one special wavevector, in a supercell of 30 atoms, with the crystal pulled and pushed by up to 0.8%. The wavevectors were chosen by the learned potentials PET-OMAD and PET-MAD, which give 2.8 and 1.8 × 10⁻⁶/K for the mean coefficient, on structures that the potentials relaxed and DFT didn't. In our tests such a set typically missed a denser one's mean coefficient by 1%, and one time in ten by 4%.", "At 300 K the mean linear coefficient is 2.3 × 10⁻⁶/K. The mean coefficient is 0.1 at 100 K, 0.9 at 200 K, 3.5 at 400 K, 4.3 at 500 K, 5.3 at 700 K, 6.0 at 1000 K and 6.3 at 1300 K, and averages 4.8 from 300 to 1000 K. The modes and the stiffness are kept as at 0 K, so a real crystal's coefficient usually rises further when hot.", "At 300 K the coefficient is the mean Grüneisen parameter, 0.69, times the heat capacity, 2.37 J/(K cm³), over three times the bulk modulus, 237.3 GPa by Reuss's bound, all at the volume that zero-point motion gives at 0 K. The first two multiply to the thermal pressure coefficient, by which the pressure rises at fixed volume: 1.64 MPa/K. The full quasi-harmonic approximation, which lets the crystal soften as it swells and here, as a simplification, takes each frequency as a straight line in the strain, gives 2.3 × 10⁻⁶/K, and in insulators tends to overshoot.", "The lowest third of the modes, at 466 cm⁻¹ on average and with 80% of their kinetic energy on B, have a Grüneisen parameter of 0.42, and add 0.7 × 10⁻⁶/K to the mean coefficient. For the middle third (727 cm⁻¹, 84% on B) those are 0.93 and 1.0, and for the highest (1042 cm⁻¹, 75% on B) 1.14 and 0.6. In our test, a finer set of wavevectors typically moved such a parameter by under 0.1, but by up to 0.4, and a frequency by up to 6%. Modes with a negative Grüneisen parameter cancel under 1% of what the rest adds.", "Zero-point motion changes the static crystal's volume by +1.20%, and warming to 300 K by a further +0.06%, which makes 7.31 Å³ per atom. That takes the bulk modulus from the static crystal's 245.3 GPa to 236.9. The heat capacity at 300 K is 10.4 J/(K·mol of atoms) at constant volume, and 10.4 at constant pressure.", "The calculated modes' frequencies follow, in cm⁻¹ at the volume of 0 K, with each one's Grüneisen parameter under an even pressure in brackets. At the zone-boundary point q = (1, 0, 0): 301 (0.03), 310 (0.22), 360 (0.09), 364 (0.24), 420 (0.36), 421 (0.30), 443 (0.12), 453 (−0.16), 496 (0.87), 527 (1.01), 546 (0.77), 571 (0.85), 583 (0.73), 589 (0.63), 606 (0.97), 622 (0.97), 627 (0.89), 655 (0.81), 656 (0.51), 704 (1.07), 709 (0.90), 716 (0.81), 718 (1.04), 753 (0.88), 753 (1.22), 766 (1.17), 787 (0.99), 792 (0.95), 808 (1.02), 834 (0.92), 859 (0.94), 866 (0.95), 871 (1.02), 889 (1.16), 990 (1.41), 997 (0.80), 1014 (1.30), 1024 (1.39), 1041 (1.33), 1055 (1.32), 1084 (0.83), 1096 (1.30), 1101 (1.27), 1128 (1.35), 1612 (0.65). Here q is in the reciprocal axes of the conventional cell.", "In DFT the crystal is stable at the wavevectors that were calculated, near the volume that zero-point motion gives it, and hasn't been tested elsewhere. It is stable throughout the zone in the learned potentials PET-OMAD, PET-MAD and PET-OMat, on structures that the potentials relaxed and DFT didn't. Left out are defects, melting and other changes of phase, and any anharmonicity beyond the modes' shift with strain."], "on_the_method": {"caveats": ["The wavevectors were chosen by the learned potentials PET-OMAD and PET-MAD, which give 2.8 and 1.8 × 10⁻⁶/K for the mean coefficient, on structures that the potentials relaxed and DFT didn't. In our tests such a set typically missed a denser one's mean coefficient by 1%, and one time in ten by 4%.", "For the middle third (727 cm⁻¹, 84% on B) those are 0.93 and 1.0, and for the highest (1042 cm⁻¹, 75% on B) 1.14 and 0.6. In our test, a finer set of wavevectors typically moved such a parameter by under 0.1, but by up to 0.4, and a frequency by up to 6%."]}}, "run_times": {"this_calculation": ["The learned potential PET-OMAD, relaxation, and quasi-harmonic phonons in supercells (15-atom unit cell): 2.4 min on 4 vCPUs (AMD EPYC).", "The learned potential PET-MAD, relaxation, and quasi-harmonic phonons in supercells (15-atom unit cell): 3.5 min on 4 vCPUs (AMD EPYC).", "The learned potential PET-OMat, relaxation, and quasi-harmonic phonons in supercells (15-atom unit cell): 2.3 min on 4 vCPUs (AMD EPYC).", "r²SCAN single point, 60 runs (15 atoms, 192 k-points): 8 to 40 s each on 4 vCPUs (Intel Xeon), summing to 20 min.", "r²SCAN single point, 52 runs (30 atoms, 72 k-points): 5 to 31 s each on 16 vCPUs, summing to 8.0 min.", "Together these used 4.0 vCPU-hours."]}}